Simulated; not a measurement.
{"formula": "HfPd7P2", "space_group": "I4/mmm", "property": "optical response and colour of a metal", "method": {"name": "r²SCAN", "program": "dft", "known_error": "In our tests on 21 metals, its reflectance near 633 nm missed the measured one by 4 percentage points in the median, but by 19 to 28 in copper, TiN and AuAl₂, and in an earlier test by 38 in VN."}, "notes": ["The spectrum is that of independent particles, without local fields or spin–orbit coupling. The free electrons' damping isn't calculated, but taken as 0.1 eV. The transitions between bands are smeared by 0.1 eV, and their lifetimes, which would smooth peaks and dips, are left out.", "A reflectance is a flat surface's at normal incidence, and the colour is that of its mirror reflection in daylight. They and ε are means over polarisations. The film is free-standing and has that mean ε, and the sunlight is AM1.5G. The sphere is far smaller than the wavelength, and a value for a range is a mean over photon energy.", "The lowest plasmon is taken as the first energy at which ε₁ rises through zero with an ε₂ under 2, or under 5 if that zero is sharp."], "values": {"unscreened_plasma_energy_of_free_electrons_eV": 3.89, "least_unscreened_plasma_energy_over_polarisations_eV": 2.96, "polarisation_of_plasmon_and_onset": "across c", "lowest_plasmon_eV": null, "interband_onset_eV": null, "reflectance_percent": {"450 nm": 55, "550 nm": 54, "633 nm": 55, "650 nm": 55}, "permittivity_at_633_nm": {"ε1": 6.7, "ε2": 26}, "interband_ε2": {"0.5 eV": 28, "0.75 eV": 16, "1 eV": 17, "1.25 eV": 14, "1.5 eV": 24, "2 eV": 26, "3 eV": 11, "5 eV": 9.4}, "colour_CIELAB": {"L*": 78, "a*": 1, "b*": 0, "C*": 1}, "sunlight_absorbed_by_an_opaque_piece_percent": 46, "daylight_through_a_10_nm_film_percent": 19, "width_of_hyperbolic_range_eV": 0.0, "absorption_of_a_small_sphere_in_water_um2_per_um3": {"400 to 700 nm": 15, "700 to 1350 nm": 4.8}, "mean_interband_ε2_from_800_to_2500_nm": 18}, "structure": {"cell": {"a": 4.001, "c": 19.327}, "sites": [["Hf", "2a", 0, 0, 0], ["Pd", "2b", 0, 0, 0.5], ["Pd", "4d", 0, 0.5, 0.25], ["Pd", "8g", 0, 0.5, 0.1035], ["P", "4e", 0, 0, 0.3242]], "relaxed_in": "r²SCAN", "starting_structure": "a calculated one from the Alexandria database"}, "ground_state": {"method": "r²SCAN", "program": "dft", "energy_above_hull_meV_per_atom": 16, "magnetic_order": "none"}, "notes_on_the_results": {"notes": ["The free electrons' plasma energy is 3.89 eV (4.3 across c and 3.0 along c). The plasmon is given for light polarised across c, where the crystal conducts best. That polarisation's ε₁ first rises through zero at 1.11 eV, but with an ε₂ of 15 that is too damped to count as a plasmon. That polarisation has no plasmon up to 24 eV.", "Up to 8 eV, the mean ε₂ of the transitions between bands has local peaks of 26 at 2.0 eV and 13 at 4.2 eV. For light polarised across c, the ε₂ of the transitions between bands is already over 1 at 0.3 eV, the lowest energy that is looked at, so no onset is given.", "At 633 nm, depending on the polarisation, it reflects 52% across c and 60% along c, a contrast of 9 points by the unrounded values.", "The absorption of a small sphere of it in water has no strong, clear peak between 0.5 and 5 eV, but rises to 55 μm² per μm³ by 5 eV. The sphere's plasmon needs ε₁ near −3.5 and a small ε₂.", "From 4.21 eV to 4.94 eV, ε₁ is negative for one polarisation and positive for another, and that is the widest of several such stretches. But to count as hyperbolic it has to be larger in size than ε₂ in both, and no such range is 0.05 eV wide. Within that stretch it comes nearest at 4.72 eV, where ε is −1.9 + 11i across c and 1.5 + 9.4i along c."]}, "run_times": {"this_property": ["r²SCAN single point with independent-particle optics (10 atoms, 512 k-points, 171 bands, k·p interpolation between the k-points): 2.6 min on 4 vCPUs (AMD EPYC)."]}}